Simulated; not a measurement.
{"formula": "K2ThI2Br4", "space_group": "I4/mmm", "property": "orbital make-up of the electronic states", "method": {"name": "r²SCAN+rVV10, with Löwdin's projections of the states", "program": "our DFT code", "known_error": "In our tests on 61 crystals, our DFT code and VASP agreed within 0.05 eV on a centre and 1 point on a share nine times in ten, but another choice of orbitals often changes a share by 10 to 60% of itself, and typically moves a centre by 0.1 eV, or by 0.3 for an early metal's d and 0.7 for a metal's p."}, "notes": ["Our DFT code projects the states on free atoms' orbitals, made orthogonal by Löwdin's method, and our own script averages over energy, so counts and shares are approximate.", "A shell's centre is the mean energy of the middle 80% of its filled states, over all its element's atoms, and its marks are the means around their 10% and 90% points. Its count includes its share of the bonds, so a formally empty shell has one too.", "Energies are from the valence-band top, and states are counted down to −12 eV, or −17 for K 3p, Th 6d, I 5p and Br 4p. A shell may have gaps between its marks, so its centre is a mean and needn't be a level. Weight in a distant band can pull a mark far out, and the centre too.", "The shares of the highest filled and the lowest empty state are means over any states that are degenerate with them. Those within 0.3 eV can differ, since a flatter band nearby can outweigh that state.", "In reality the 5f states of Th are much changed by spin–orbit coupling and by correlation, which are left out, so their figures are only a rough guide.", "The rest of the states lies in shells that aren't named, such as most elements' outer s, or in no orbital, as between the atoms. Most metals' empty p shells aren't projected on, so their neighbours' counts and shares take in part of that weight.", "The d shell of Th is wide enough to take in part of the neighbours' states, so its weight in the filled states can be too high.", "The f shell of Th is empty in the free atom, so its count is mixed in from other states, and its weight in the filled states depends much on the projection.", "r²SCAN puts the empty f levels of Th too low, so their share of the lowest empty states can be too high.", "These states are calculated without spin–orbit coupling, which would split Br 4p, I 5p, Th 5f and Th 6d.", "The remaining notes are on the crystal's structure and ground state.", "The gap of a halide in r²SCAN+rVV10 is typically 25 to 35% too narrow, by our tests.", "With spin–orbit coupling a gap in r²SCAN+rVV10 is usually too narrow, so it needn't be nearer the real one than the gap without."], "structure": {"cell": {"a": 7.703, "c": 11.914}, "sites": [["K", "4d", 0, 0.5, 0.25], ["Th", "2a", 0, 0, 0], ["I", "4e", 0, 0, 0.2593], ["Br", "8h", 0.2574, 0.2574, 0]], "relaxed_in": "r²SCAN+rVV10", "starting_structure": "a calculated one from the Alexandria database"}, "values": {"filled_shells": {"K 3p": {"electrons_per_atom": 6.0, "centre_eV": -12.99, "lower_mark_eV": -13.0, "upper_mark_eV": -12.9}, "Th 6d": {"electrons_per_atom": 2.3, "centre_eV": null, "lower_mark_eV": null, "upper_mark_eV": -1.1}, "Th 5f": {"electrons_per_atom": 0.7, "centre_eV": -0.82, "lower_mark_eV": -1.7, "upper_mark_eV": -0.3}, "I 5p": {"electrons_per_atom": 5.4, "centre_eV": -0.95, "lower_mark_eV": -2.1, "upper_mark_eV": -0.2}, "Br 4p": {"electrons_per_atom": 5.4, "centre_eV": -1.42, "lower_mark_eV": -2.5, "upper_mark_eV": -0.4}}, "shares_within_0.3_eV_of_the_valence_band_top_percent": {"I 5p": 53, "Br 4p": 43, "Th 5f": 3, "the rest": 1}, "shares_within_0.3_eV_of_the_conduction_band_bottom_percent": {"Th 5f": 83, "Th 6d": 9, "Br 4p": 2, "I 5p": 2, "the rest": 5}, "shares_of_the_highest_filled_state_percent": {"I 5p": 59, "Br 4p": 41}, "shares_of_the_lowest_empty_state_percent": {"Th 5f": 86, "the rest": 14}}, "ground_state": {"method": "r²SCAN+rVV10", "program": "our DFT code", "energy_above_hull_meV_per_atom": 55, "magnetic_order": "none"}, "notes_on_the_results": {"notes": ["Part of Th 6d lies far down, among the s bands, which pull its lower mark down to −12.8 eV, and can pull its centre too, which comes out at −3.02 eV, so neither is given as a value.", "The highest energy at which K 3p holds most of the states is −12.92 eV, and the next band begins 1.70 eV above that."]}, "run_times": {"this_property": ["Our DFT code, r²SCAN+rVV10 single point with density of states (9 atoms, 5×5×5 k-mesh, 10×10×10 k-mesh for the density of states): 11 s on 16 vCPUs (AMD EPYC)."]}}